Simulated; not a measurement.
{"step": "SiClI* → SiI* + Cl*", "face": "NiSi₂(111)", "about": "Part of a network of reactions for the thermal atomic layer deposition of NiSi2 on itself. The slab was cut from the crystal at rev-vdW-DF2's lattice (a = 5.437 Å), and is 10.9 Å thick, with its lowest 50% of atoms held and Si outermost. In rev-vdW-DF2 it had the lowest surface energy of 18 endings of 9 low-index faces that aren't polar, each in its smallest cell, at chemical potentials midway between those of the film's equilibria with its two neighbouring solids. In rev-vdW-DF2's tests of this slab with Cl, CO and an adatom, a finer k-mesh than the energies' moved an energy of adsorption by up to 0.02 eV (2.5%), a wider cell (where the site was the same) by 0.009 eV (1.1%), and more held layers by 0.01 eV (1.2%), where the percentages are of those energies' mean size.", "method": "Plane-wave PAW DFT in our DFT code. rev-vdW-DF2 made the structures and vibrations, from starts that learned potentials proposed, and r²SCAN+rVV10, optB88-vdW and RPBE are single points on those structures. optB88-vdW is close kin to rev-vdW-DF2, so their agreement shows little, and RPBE has no dispersion, so it binds large fragments too weakly. A star marks what is adsorbed. Each fragment is alone in its cell on a clean face, where a film that grows is crowded and rough. Energies are electronic, with no zero-point energy unless they say so. The slab is Ni36Si72, with its lowest 54 atoms held, in a cell of 1.15 nm² by 27.5 Å, with a dipole correction. Its k-mesh is 2×2 shifted for structures and 3×3 shifted for energies, which are extrapolated from a Gaussian smearing of 0.2 eV. Each energy had a search for lower electronic states. rev-vdW-DF2's also tested for a magnet, and the other methods have spin only where it found one. Wavenumbers are with the slab held still, so by the reduced mass the stretch of a bond to one of its atoms is too low, by up to about half where that atom is much the lighter. Reactants and products are each at their lowest found, and apart, from runs that aren't among those timed here. Atoms count as bonded within 1.22 times the sum of their covalent radii plus 0.1 Å, and hollows of different stacking aren't told apart.", "search": "The learned potential PET-MAD began 18 scans and 40 guesses with the bonds half made, and refined the lowest, which it also tried at 24 other places. Another learned potential climbed from 32 copies of the lowest tops. DFT tried 3 of the lowest paths, and a lower one may exist. Moves between sites and conformers are taken to be faster than the step. One calculator jumped between all these structures, which is the likely cause of any warning on its trajectory's energy.", "known_errors": ["Against 15 barriers of small molecules on Ru, Rh, Ir and NiAl, derived from measurements (three are those of functionals that match molecular beams, one of them RPBE), the mean absolute error was 0.41 eV (46% of the mean size) in rev-vdW-DF2, 0.50 (55%) in r²SCAN+rVV10, 0.35 (39%) in optB88-vdW and 0.16 (18%) in RPBE. On average rev-vdW-DF2 put the 7 from the gas 0.56 eV (77%) too low, the 5 splittings on the surface 0.29 eV (31%) too low and the 3 recombinations 0.28 eV (22%) too high. In rev-vdW-DF2, 29 differences between them of over 0.2 eV (0.87 on average) were 58% off, and 86% had the right sign. So rev-vdW-DF2 missed our pass mark (0.2 eV and 25%, with differences under 50% off and 85% right in sign). RPBE met it. Trends between faces are barely tested. No measured case had a halogen, a precursor or a large ligand, or was on Mo or a silicide.", "A random 162 steps were searched again on PET-MAD alone, about three times as hard and from another seed. In rev-vdW-DF2 its top was over 0.1 eV lower (about 14% of a typical barrier) in 24, and that much higher in 11. Only 10 of the lower ones were converged saddles that lead to the products, and those were at most 0.5 eV lower.", "As a test of the program alone, VASP made r²SCAN+rVV10 single points on the same structures for 1099 steps of smaller fragments without spin. Its barriers differed from our DFT code's by a mean 0.004 eV (0.6% of their mean size), and by at most 0.03."], "outcome": "The top is a saddle that was converged on DFT's forces, with a negative curvature along its mode. DFT relaxations from its two sides gave the structures before and after it. Those could stop at 0.05 eV/Å, so either may be a shelf and no true minimum.", "top_above_the_reactants_eV": {"rev-vdW-DF2": 0.2, "r²SCAN+rVV10": 0.22, "optB88-vdW": 0.22, "RPBE": 0.2, "range": "0.02 eV, 10% of their mean size (0.02 eV without RPBE)"}, "reaction_energy_eV": {"rev-vdW-DF2": -0.36, "r²SCAN+rVV10": -0.43, "optB88-vdW": -0.33, "RPBE": -0.27, "range": "0.16 eV, 46% of their mean size (0.10 eV without RPBE)", "signs": "agree"}, "rates": {"about": "By transition-state theory, at kT/h over the highest in free energy of the top and the two sides, with no tunnelling, diffusion or count of equivalent paths. Where two fragments meet, a constant is per site, and is to be multiplied by both coverages. The adsorbate's atoms vibrate harmonically on a rigid slab, with imaginary modes and those under 50 cm⁻¹ raised to that, which understates the entropy of what is loosely bound.", "°C": [200, 300, 400], "forward": {"rev-vdW-DF2_zero_point_change_to_the_top_eV": -0.01, "rev-vdW-DF2_prefactor_over_the_top_at_300_°C_per_s": "2.5e+12", "log10_rate_constant_per_s": {"rev-vdW-DF2": [10.4, 10.8, 11.0], "r²SCAN+rVV10": [10.2, 10.6, 10.9], "optB88-vdW": [10.2, 10.6, 10.9], "RPBE": [10.4, 10.7, 11.0], "range": [0.2, 0.2, 0.1], "range_without_RPBE": [0.2, 0.2, 0.1]}}, "backward": {"rev-vdW-DF2_zero_point_change_to_the_top_eV": 0.0, "rev-vdW-DF2_prefactor_over_the_top_at_300_°C_per_s": "1.7e+12", "log10_rate_constant_per_s": {"rev-vdW-DF2": [6.3, 7.4, 8.1], "r²SCAN+rVV10": [5.4, 6.6, 7.4], "optB88-vdW": [6.4, 7.4, 8.1], "RPBE": [7.2, 8.1, 8.7], "range": [1.8, 1.5, 1.3], "range_without_RPBE": [1.0, 0.8, 0.7]}}}, "in_rev-vdW-DF2": {"apart": {"SiClI*": "Si to 2 Si", "Cl*": "Cl to 1 Si", "SiI*": "Si to 1 Ni and 2 Si; I to 1 Si"}, "along_the_path": {"before": {"eV_against_the_top_on_the_structures_mesh": -0.21, "parting_Cl1–Si2_Å": 2.11, "bonded": "Si to 2 Si"}, "top": {"eV_against_the_top_on_the_structures_mesh": 0.0, "parting_Cl1–Si2_Å": 2.4, "bonded": "Cl to 1 Si; Si to 1 Ni and 2 Si"}, "after": {"eV_against_the_top_on_the_structures_mesh": -0.59, "parting_Cl1–Si2_Å": 3.83, "bonded": "Cl to 1 Si; Si to 1 Ni and 2 Si; I to 1 Si"}}, "at_the_top": {"bonds_to_the_slab_Å": {"Cl1–Si(s)": [2.46], "Si2–Si(s)": [2.41, 2.41], "Si2–Ni(s)": [2.84]}, "own_bonds_Å": {"Cl1–Si2": 2.4, "Si2–I3": 2.48}, "bader_charge_e": -0.35, "bader_charges_e": {"Cl1": -0.62, "Si2": 0.69, "I3": -0.42}, "work_function_eV": {"clean": 4.74, "with_it": 4.89}, "d_band_centre_of_the_bonded_atoms_when_clean_eV": -2.67, "largest_move_of_a_slab_atom_Å": 0.16, "wavenumbers_cm-1": "101i 26 28 77 83 120 245 282 384", "structure_Å": "Cl1 0.00 0.00 2.36; Si2 1.97 -1.14 1.61; I3 3.16 -1.82 3.67; Si(s) -0.70 0.40 0.03; Ni(s) 3.18 -1.84 -0.87; Si(s) 1.20 -2.83 0.07; Si(s) 3.05 0.36 0.07"}}, "run_times": ["a search for a fragment's poses with the learned potential PET-MAD (111 atoms): 560 s on 16 vCPUs (Intel Xeon).", "a search for a step's saddles with the learned potential PET-MAD (111 atoms): 1,129 s on 16 vCPUs (AMD EPYC).", "rev-vdW-DF2 search for a saddle and its ends in our DFT code, with the learned potential PET-MAD choosing the steps, 2 runs (111 atoms): 765 to 1,104 s each on 16 vCPUs (AMD EPYC, Intel Xeon).", "rev-vdW-DF2 relaxation of a slab in our DFT code (108 atoms): 33 s on 16 vCPUs (AMD EPYC).", "rev-vdW-DF2 single point on a slab in our DFT code, with a search for lower electronic states, 3 runs (108 to 111 atoms): 26 to 657 s each on 16 vCPUs (AMD EPYC, Intel Xeon).", "r²SCAN+rVV10 single point on a slab in our DFT code, with a search for lower electronic states, 2 runs (108 to 111 atoms): 128 to 194 s each on 16 vCPUs (AMD EPYC).", "optB88-vdW single point on a slab in our DFT code, with a search for lower electronic states, 2 runs (108 to 111 atoms): 47 to 196 s each on 16 vCPUs (AMD EPYC, Intel Xeon).", "RPBE single point on a slab in our DFT code, with a search for lower electronic states, 2 runs (108 to 111 atoms): 45 to 175 s each on 16 vCPUs (AMD EPYC, Intel Xeon).", "searches for saddles and their ends with a learned potential, and not DFT (111 atoms): 15 s on one shared H100.", "rev-vdW-DF2 force constants of an adsorbate by finite differences in our DFT code (111 atoms): 327 s on 16 vCPUs (AMD EPYC)."]}